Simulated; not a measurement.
{"title": "Electromigration: the electrons' wind on Si as it jumps into a vacancy of ZrSi2", "method": "Plane-wave PAW DFT, at 570 eV with a Fermi–Dirac smearing of 0.1 eV and no spin–orbit coupling, in a cell of 120 sites at the cold lattice. r²SCAN relaxed this named jump's ends, from shaken starts, and its path, by a nudged elastic band of five images that also tried three routes to the side, and searched its start and top for lower electronic states. Other routes through the crystal weren't searched here. On a spline through that band, and with no further relaxation, 13 images gave self-consistent Hamiltonians on 4×4×4 k-points, which the program projected on s, p and d orbitals on 2×2×2. The highest energy is that of a parabola through the top three. The wind is from our own script, and not from that program. It sets each Hamiltonian into the infinite crystal, solves for the scattered waves at the Fermi level (broadened by 0.06 eV) to all orders, fills them as a current would with one relaxation time for all, and sums their work on the atom and its yielding neighbours. Between images it interpolates the Hamiltonians by a cubic, and takes more points of that wherever the force peaks. PBEsol, RPBE and LAK take the same path, scaled to each one's own volume of the crystal, and start from the same spin state. This is a jump in the bulk, whereas atoms in a thin line mostly move along its boundaries and faces. LAK's energies aren't given.", "our tests": "From cells of 64 sites to ones of 108 or 125, r²SCAN's K changed by 1 to 11% for the own atoms of Al, Cu and Mo, by 9 µΩ·cm (over half of a value near zero) for Rh's, and by 40% for Ni in NiAl. From about 100 sites to twice as many, it changed by 7% for that jump and by 4% for one of Al in CuAl2. Twice as many images changed it by 2% or less for Mn in Cu and Nb in Al3Nb, by 3 and 12 µΩ·cm (17% and nearly all, of values near zero) for Ir in IrAl and Rh in RhSi, and by 6 to 48% for Co in Cu, Rh, Ir, W and Co2Si, whose electronic state seems to switch on the way. A band of 11 images changed it by at most 5% in five crooked jumps, and twice the broadening raised Mo's by 11%. On unrelaxed jumps in PBEsol, a rough second route through the program's own linear response gave the force at the top within about 15% in Cu and Al and 35% in Mo. The single relaxation time is untested, and matters most where electrons and holes nearly cancel.", "lab check": "This method missed its lab check. Against 14 firmly measured effective charges times resistivities, nearly all in noble or simple metals, the main method had the wrong sign in 1 (sodium, whose cold cell distorted), and erred by a factor of 1.7 on average, with a wrong sign counted as tenfold. Against 14 less certain ones it had the wrong sign in 4, and the factor was 3.3. In transition metals its sign was wrong in 3 of 4. Most measurements include the direct force, and laboratories differ severalfold. We found none for Ru, Mo, Rh, Ir, W or a compound.", "host": {"formula": "ZrSi2", "structure": "C49", "space group": "Cmcm (63)", "a, b and c in r²SCAN, Å": [3.689, 14.871, 3.665]}, "jump": {"sites": "from the Si site 4c (number 1) to the Si site 4c (number 2)", "length, Å": 3.47, "in units of a, b and c": [0.0, 0.2, -0.5], "its path, in r²SCAN": "With its copies this jump leads only along chains. By itself it then carries matter only that way, so K along the jump needn't be that of the drift. The path bends 0.8 Å off the straight line."}, "result": {"about": "K is the current's work over the whole jump, divided by the jump's length, the charge e and the current density. It's negative where the atom is pushed along the electrons' flow, towards the anode, and K over the metal's resistivity is the wind's part of this jump's effective charge Z*. The field's direct force isn't in it. An element's measured Z* combines all the jumps that carry it through the crystal, and a solute's also has the flow of vacancies around it.", "the wind's coefficient K, in µΩ·cm, for a current along the jump": {"r²SCAN": -28, "PBEsol": -26, "RPBE": -26, "LAK": -33}, "K with the Fermi level 0.05 eV lower and higher, in r²SCAN": [-22, -32], "direction": "As calculated, with the current along the jump, the wind pushes it along the electrons' flow in each method, and their range is 25% of their mean. K's real sign may be the opposite, since this method often had the wrong sign against the few, uncertain measurements in transition metals. This record's doubts may reach the sign too.", "K for other currents, over the jump's length in their direction, in r²SCAN": {"along b": -4, "along c": -92}, "the size of its mean force at 10 MA/cm², in r²SCAN, eV/µm": 0.028, "the highest energy over the start, with no current, eV": {"r²SCAN": 1.23, "PBEsol": 1.26, "RPBE": 1.16}, "rates": {"about": "The common logarithm of (kT/h) exp(−E/kT), per second, for this jump once the vacancy is there, with the highest energy as E. The prefactor is assumed, so it may be a power of ten or two off. In our tests, larger cells changed such barriers by up to 7%, or by up to about 2.5 powers of ten at 105 °C.", "105 °C": {"r²SCAN": -3.5, "PBEsol": -3.9, "RPBE": -2.6}, "400 °C": {"r²SCAN": 3.9, "PBEsol": 3.7, "RPBE": 4.5}}, "the highest energy over the end, for the jump back, eV": {"r²SCAN": 1.68, "PBEsol": 1.69, "RPBE": 1.56}}, "along the path, in r²SCAN": {"the atom's progress along the jump at each image, Å": [0.08, 0.33, 0.59, 0.88, 1.17, 1.46, 1.76, 2.07, 2.37, 2.67, 2.94, 3.2, 3.44], "energy at each image, eV": [0.0, 0.12, 0.37, 0.61, 0.8, 0.92, 1.02, 1.18, 1.2, 0.88, 0.31, -0.22, -0.45], "K in each stretch between images, µΩ·cm": [-49, -132, -119, -7, 26, -34, -62, -21, 6, -3, 15, 32], "its nearest atoms in r²SCAN, Å": {"at the start": ["1 Si at 2.40", "1 Si at 2.43", "2 Zr at 2.72", "2 Zr at 2.73"], "at the top": ["2 Si at 2.30", "2 Zr at 2.67", "1 Si at 2.68"]}, "the whole defect's resistivity, µΩ·cm per at.%": {"by our script, with Ziman's formula, along the jump": {"at the start": 86.9, "at the middle image": 73.7}, "at the start, as a mean over directions": {"by that formula": 63.3, "by the program's own solver, in r²SCAN": 44.9}}}, "doubts": ["Some of these results are doubtful; see the notes after them."], "series": ["The electrons' wind on the host atoms in conductors for wiring"], "structures, in r²SCAN": {"crystal": {"primitive vectors, Å": [[0.0, 0.0, -3.6654], [-3.6887, 0.0, 0.0], [-1.8443, 7.4354, 0.0]], "atoms, Å": ["Zr -3.6887 1.575 -0.9164", "Zr -1.8443 5.8604 -2.7491", "Si -1.8443 0.7683 -2.7491", "Si -3.6887 6.6671 -0.9164", "Si -1.8443 3.7137 -0.9164", "Si -3.6887 3.7217 -2.7491"], "supercell, in primitive vectors": [[-2, -2, -1], [2, -2, -1], [2, -3, 1]]}, "the jump's two sites, Å": [[-1.8443, 0.7683, -2.7491], [-1.8443, 3.7137, -4.5818]], "the atom and its nearest at the start, from its first site": ["Si 0 0.085 -0.019", "Si 0.001 -1.487 -1.832", "Si 0 -1.503 1.816", "Zr 1.851 0.8 1.846", "Zr -1.851 0.8 1.846", "Zr -1.9 0.812 -1.832", "Zr 1.901 0.81 -1.833", "Zr -1.842 -2.327 -0.003", "Zr 1.842 -2.328 -0.003", "Si -0.001 2.932 1.812", "Si -1.852 2.954 -0.005", "Si 1.853 2.955 -0.005", "Si -0.001 0.085 -3.646", "Si -0.001 0.002 3.668", "Si 3.697 0.013 0.005", "Si -3.698 0.014 0.005", "Si -3.685 -1.509 -1.832", "Si 3.686 -1.51 -1.832", "Si -3.691 -1.532 1.832", "Si 3.692 -1.532 1.832", "Si 0.001 -4.475 -0.003"], "the atom and its nearest at the top, from its first site": ["Si 0 2.249 -0.656", "Si -2.067 2.998 0.026", "Si 2.067 3 0.027", "Zr 1.89 0.789 -1.855", "Zr -1.891 0.788 -1.855", "Si -0.001 2.938 1.931", "Zr 0 5.055 0.057", "Zr 1.851 0.826 1.835", "Zr -1.851 0.825 1.836", "Si -1.851 2.957 -3.657", "Si 1.853 2.956 -3.658", "Si 0 -1.318 -1.691", "Si 0 -0.009 -3.645", "Si 3.699 2.951 -1.865", "Si -3.701 2.951 -1.866", "Si -1.806 5.802 -1.829", "Si 1.807 5.803 -1.83", "Zr 0 5.115 -3.715", "Si 0 -1.284 1.659", "Si -3.66 -0.011 0.003", "Si 3.659 -0.012 0.003"]}, "notes_on_the_results": {"doubts": ["Our script's resistivity of the defect at rest is 41% above that of the program's own solver, so its models or its single relaxation time may not suit this case."]}, "run_times": ["r²SCAN relaxation of the perfect crystal (6 atoms): 23 s on 8 vCPUs (AMD EPYC).", "r²SCAN relaxations and nudged elastic band in the DFT code (119 atoms): 3,579 s on 16 vCPUs (AMD EPYC).", "r²SCAN single points along a jump, with their models in local orbitals, in the DFT code (119 atoms): 14,480 s on 32 vCPUs (Intel Xeon).", "PBEsol stresses of the perfect crystal, for its volume, in the DFT code (6 atoms): 41 s on 8 vCPUs (AMD EPYC).", "PBEsol single points along a jump, with their models in local orbitals, in the DFT code (119 atoms): 3,502 s on 32 vCPUs (Intel Xeon).", "RPBE stresses of the perfect crystal, for its volume, in the DFT code (6 atoms): 40 s on 8 vCPUs (AMD EPYC).", "RPBE single points along a jump, with their models in local orbitals, in the DFT code (119 atoms): 7,651 s on 32 vCPUs (Intel Xeon).", "LAK stresses of the perfect crystal, for its volume, in the DFT code (6 atoms): 53 s on 8 vCPUs (AMD EPYC).", "LAK single points along a jump, with their models in local orbitals, in the DFT code (119 atoms): 8,373 s on 32 vCPUs (Intel Xeon).", "r²SCAN residual resistivity in the DFT code (119 atoms): 254 s on 16 vCPUs (AMD EPYC)."]}